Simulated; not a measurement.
{"formula": "Au2AsP2", "space_group": "C2/m", "property": "band gap", "method": {"name": "HSE06, without phonons or spin–orbit coupling, but for the values that name the coupling", "program": "dft"}, "notes": ["The change that spin–orbit coupling makes to the gap is from HSE06 made self-consistent with it.", "In our tests on 16 gaps under 4 eV, HSE06 with the coupling was 0.2 eV narrower than measured on average, and it can be 1 eV narrower in an ionic crystal.", "Coordinates of k are in the reciprocal axes of the conventional cell."], "caution": "Some of these results are doubtful; see the notes after them.", "values": {"band_gap_eV": 0.09, "gap_type": "indirect", "valence_top_at": "Γ", "conduction_bottom_at": "zone-boundary point k = (0, 0, 0.5)", "least_direct_gap_eV": 0.51, "least_direct_gap_at": "zone-boundary point k = (0, 0, 0.5)", "band_gap_with_spin_orbit_eV": 0.0}, "structure": {"cell": {"a": 5.94, "b": 14.712, "c": 4.866, "beta": 109.23}, "sites": [["Au", "4e", 0.25, 0.25, 0], ["Au", "4h", 0, 0.1194, 0.5], ["As", "4i", 0.2952, 0, 0.0209], ["P", "8j", 0.175, 0.3729, 0.6723]], "relaxed_in": "r²SCAN", "starting_structure": "a calculated one, made by putting other elements into a structure from the Materials Project or the Crystallography Open Database and relaxing it with the learned potential PET-OMat"}, "ground_state": {"method": "r²SCAN", "program": "dft", "energy_above_hull_meV_per_atom": 0, "band_gap_eV": 0.0, "band_gap_with_spin_orbit_eV": 0.0, "magnetic_order": "none"}, "notes_on_the_results": {"notes": ["With the coupling, any gap is under 0.05 eV.", "The remaining notes are on the crystal's structure and ground state.", "The ground state's bands, in r²SCAN, touch or overlap only slightly, and that functional can close a real gap."], "on_the_method": {"known_error": "In our tests on 27 semiconductors to which it gave under 1 eV, HSE06 missed the measured gap by 0.2 eV on average."}}, "run_times": {"this_property": ["HSE06 single point with band energies, 4 runs (10 atoms): from 24 s (40 k-points, bands at 7 k-points) to 28 s (40 k-points, bands at 5 k-points) on 16 vCPUs (AMD EPYC), summing to 1.7 min.", "HSE06 single point with band energies, 2 runs (10 atoms, 48 k-points): 12 min (bands at 5 k-points) and 17 min (bands at 6 k-points) on 16 vCPUs (AMD EPYC).", "HSE06+SOC single point (10 atoms, 48 k-points): 73 min on 16 vCPUs (AMD EPYC).", "Together these used 28 vCPU-hours."]}}